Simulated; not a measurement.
{"material": "amorphous SiO₂/largely crystalline HfO₂ with an oxide layer of 75% W and 25% Mo", "family": "dipole layers between amorphous silica and largely crystalline hafnia", "design": {"dopant": "W", "codopant": "Mo", "share": 25}, "added_cations_1e14_per_cm2": {"Mo": 1.81, "W": 5.44}, "method": "Learned potentials made this structure. NEP89 quenched the two films, and PET-MAD relaxed them, and then, with every mass set to 25 u, melted the middle of the stack at 5000 K, held it at 3200 K for 4.5 ps, cooled it to 1400 K in 9 ps and then to 100 K, and relaxed it. r²SCAN at 500 eV (PAW, Γ point, dipole correction) then relaxed it for up to 12 steps, towards 0.12 eV/Å. Atoms tagged 0 stayed where the potentials put them, and those tagged 2 moved as one body. The undoped stacks' and crystalline oxides' values were calculated beforehand in the DFT code, with the same PAW files. A threshold shift is the vacuum step of a blank, which is the same stack with a layer of HfO₂, less this stack's.", "check_against_measurements": "This method missed its check: for six elements, differences between mean shifts were 0.32 V off, where 0.25 was allowed and predicting no change gives 0.44. That supports a large change's direction, and not its size. The other quantities are unchecked. No measured shift was compared for Mo. No measured shift was compared for W.", "limits": "There is no silicon channel, gate metal or fixed charge, and the layer was put at the interface by hand. The potentials have no explicit long-range electrostatics. PET-MAD's energies favour large dipoles more than r²SCAN's do, so it probably exaggerates differences between layers. The slab's free faces can set its gap. The melt's height is fixed by an assumed volume for each oxide, which the added thickness mostly repeats.", "note": "This is one small glass. Its step scatters from glass to glass by 0.6 to 1.2 V, depending on the layer, so only the mean of many is a prediction. A state's shares are as the DFT code divides it among the atoms, and another division would give other shares.", "zero_of_the_shifts": "The blank only adds HfO₂ to HfO₂, which should shift nothing, yet its vacuum step lies 0.26 ± 0.05 V from that of the stack with no layer, for an unknown cause. So the zero of these shifts is unsure by about that much, and those from the blank were mostly more negative than the measured ones. This layer's mean shift is negative from the blank and positive from the stack with no layer, so the calculation doesn't show which way it moves a threshold.", "threshold_shift_of_all_cells_V": {"mean": -0.197, "standard_error": 0.074, "cells": 125, "mean_from_the_stack_with_no_layer": 0.069}, "r2SCAN": {"vacuum_step_hafnia_less_silica_eV": -1.547, "slab_gap_eV": 1.534, "highest_filled_state_shares": {"O": 0.93, "Si": 0.0, "Hf": 0.05, "Mo": 0.0, "W": 0.01}, "lowest_empty_state_shares": {"O": 0.35, "Si": 0.0, "Hf": 0.04, "Mo": 0.6, "W": 0.01}, "threshold_shift_V": 0.78, "largest_force_left_eV_per_angstrom": 0.102, "dopants": {"Mo": {"effective_coordination_number": 4.34, "oxygen_bond_angstrom": 1.84, "share_of_its_oxygens_on_Si": 0.0, "share_of_its_oxygens_on_Hf": 0.82}, "W": {"effective_coordination_number": 4.26, "oxygen_bond_angstrom": 1.817, "share_of_its_oxygens_on_Si": 0.21, "share_of_its_oxygens_on_Hf": 0.61}}, "Si_O_Si_bridges": 44, "oxygens_on_one_Si": 8, "O_O_bonds": 0}, "structure_from_the_learned_potentials": {"cell_angstrom": [10.5, 10.5, 31.0], "elements": "O Si Si O O Si Si O O Si O O O O O O Si Si O O O O O Si O O O O O Si O O Si Si Si O O O O O Si O Si O O Si O Si O O O O O O Si Si Si O Si O Si O O O O O Si Si Si O O O O O Hf O O O O O Hf O Hf O Hf O O O O Hf O O O O O Hf O Hf Hf O Hf O O Hf Hf O O O O Hf O O Hf O O Hf Hf O Hf Hf O Hf Hf O O O Hf O O O O Hf O Hf O O Hf Hf O O O O O O O O O O O Mo O O O W O W O O O O W O O O W O O O O O W W O O Mo O", "tags": "10001001011011011111001100001111101001110010110010011001110010110010011122221221212122121122222112222121121211221221121211111121211221122211111111111111111111111111111111111111", "positions_angstrom": [[0.887, 3.812, 10.733], [0.858, 0.258, 6.694], [0.683, 7.931, 6.346], [0.767, 7.976, 7.976], [7.31, 1.917, 13.207], [5.648, 7.048, 6.6], [1.409, 3.101, 6.759], [4.337, 0.013, 10.987], [6.904, 7.275, 5.548], [5.867, 2.088, 13.991], [0.25, 8.306, 11.908], [8.52, 2.298, 8.221], [6.848, 5.982, 11.437], [2.753, 3.552, 13.213], [2.857, 6.079, 8.066], [4.731, 1.924, 12.83], [1.756, 7.911, 11.421], [5.336, 6.544, 11.431], [8.323, 8.066, 11.156], [2.041, 8.899, 10.162], [10.346, 3.455, 6.501], [1.143, 9.414, 5.812], [0.248, 4.243, 15.562], [9.519, 9.155, 11.268], [4.306, 6.373, 5.944], [8.108, 4.556, 7.0], [7.948, 8.412, 7.633], [8.141, 2.042, 5.748], [9.053, 0.06, 11.966], [7.843, 2.725, 9.641], [9.558, 5.72, 11.393], [2.105, 6.444, 10.739], [5.604, 9.533, 11.087], [8.178, 8.204, 6.012], [7.617, 0.863, 11.987], [1.36, 10.481, 8.217], [1.685, 6.778, 5.818], [2.693, 1.912, 10.828], [6.298, 9.395, 9.624], [2.704, 0.284, 13.03], [8.206, 0.493, 6.302], [6.148, 6.028, 7.749], [10.0, 4.158, 11.448], [6.993, 0.261, 7.397], [3.255, 6.473, 18.978], [3.594, 1.102, 11.94], [1.627, 2.932, 8.346], [8.802, 3.104, 6.825], [9.986, 9.522, 9.76], [5.395, 8.51, 7.33], [6.852, 3.969, 9.251], [8.927, 3.279, 10.676], [4.637, 6.39, 9.984], [9.749, 0.4, 6.816], [2.838, 5.842, 6.472], [2.101, 3.125, 9.922], [8.264, 6.488, 10.814], [5.262, 8.109, 11.737], [6.639, 9.308, 8.065], [1.596, 1.596, 6.126], [10.378, 4.908, 14.146], [2.412, 4.269, 6.186], [6.569, 10.169, 12.201], [7.237, 1.504, 10.511], [9.667, 7.594, 5.823], [8.064, 9.692, 5.307], [3.173, 5.825, 9.629], [0.899, 9.18, 9.067], [7.376, 5.182, 8.317], [8.304, 6.143, 9.224], [9.983, 3.807, 13.022], [3.269, 4.239, 9.883], [4.613, 6.518, 23.882], [4.283, 8.268, 25.692], [3.134, 10.018, 25.267], [7.092, 4.768, 25.646], [8.577, 0.935, 21.384], [9.536, 8.271, 25.69], [7.134, 10.022, 23.687], [8.087, 9.513, 19.486], [0.471, 1.268, 24.16], [8.847, 5.425, 21.524], [5.727, 4.767, 24.168], [5.934, 7.955, 18.122], [3.137, 3.018, 25.264], [1.84, 4.774, 25.643], [6.576, 1.607, 18.67], [7.14, 6.512, 23.685], [5.109, 3.052, 20.28], [7.147, 9.8, 21.52], [4.61, 3.018, 23.874], [4.609, 10.021, 23.882], [9.862, 6.522, 23.877], [1.838, 1.268, 25.633], [9.535, 4.774, 25.693], [1.996, 9.913, 21.462], [6.128, 4.789, 22.07], [8.39, 6.518, 25.27], [5.726, 1.27, 24.171], [9.533, 1.264, 25.688], [8.389, 3.019, 25.275], [3.292, 5.35, 15.166], [1.885, 3.022, 23.68], [2.144, 3.015, 21.635], [3.001, 6.673, 16.882], [7.141, 3.019, 23.688], [3.089, 4.72, 21.019], [9.861, 3.022, 23.884], [3.053, 9.991, 19.622], [8.036, 3.152, 18.203], [9.855, 10.018, 23.872], [7.094, 8.268, 25.638], [4.633, 1.087, 19.724], [1.885, 10.015, 23.679], [1.89, 6.518, 23.68], [4.606, 4.96, 19.489], [7.072, 6.723, 21.568], [4.28, 1.273, 25.692], [4.32, 8.264, 19.478], [3.137, 6.517, 25.268], [5.54, 9.843, 20.19], [6.761, 2.992, 21.548], [1.947, 6.587, 21.544], [9.575, 4.64, 18.556], [0.54, 6.206, 20.038], [8.32, 3.306, 20.32], [0.476, 4.772, 24.165], [0.762, 9.252, 14.548], [1.842, 8.27, 25.637], [0.73, 1.322, 22.046], [0.85, 8.258, 22.046], [8.389, 10.018, 25.269], [7.091, 1.272, 25.647], [9.815, 5.764, 16.594], [5.856, 8.268, 22.141], [4.282, 4.764, 25.687], [0.475, 8.272, 24.162], [5.723, 8.27, 24.168], [0.745, 4.735, 22.052], [5.991, 1.205, 22.005], [5.424, 6.553, 20.26], [3.28, 8.596, 17.662], [7.886, 4.601, 16.542], [3.038, 1.615, 18.338], [4.918, 0.144, 17.703], [0.997, 10.312, 17.594], [0.51, 3.026, 20.287], [1.164, 5.743, 13.409], [7.68, 2.051, 16.538], [9.995, 4.804, 20.396], [7.465, 9.771, 16.897], [6.367, 4.365, 18.347], [9.391, 6.084, 14.644], [6.478, 0.699, 16.9], [7.891, 6.832, 19.576], [2.422, 9.331, 14.274], [3.2, 8.13, 21.262], [2.668, 8.114, 12.722], [5.967, 6.282, 15.718], [9.465, 1.619, 18.714], [6.026, 4.714, 16.352], [2.924, 0.03, 15.733], [4.458, 5.728, 12.532], [3.181, 1.341, 21.309], [2.922, 5.215, 13.467], [8.318, 8.262, 21.775], [1.128, 6.464, 16.969], [3.136, 7.964, 15.224], [0.411, 10.271, 20.148], [4.348, 4.93, 17.34], [10.007, 1.284, 20.373], [7.706, 8.156, 18.392], [5.728, 0.949, 15.176], [5.759, 3.51, 14.9], [2.661, 10.479, 17.571], [8.872, 7.51, 17.179]]}, "structure_after_r2SCAN": {"cell_angstrom": [10.5, 10.5, 31.0], "elements": "O Si Si O O Si Si O O Si O O O O O O Si Si O O O O O Si O O O O O Si O O Si Si Si O O O O O Si O Si O O Si O Si O O O O O O Si Si Si O Si O Si O O O O O Si Si Si O O O O O Hf O O O O O Hf O Hf O Hf O O O O Hf O O O O O Hf O Hf Hf O Hf O O Hf Hf O O O O Hf O O Hf O O Hf Hf O Hf Hf O Hf Hf O O O Hf O O O O Hf O Hf O O Hf Hf O O O O O O O O O O O Mo O O O W O W O O O O W O O O W O O O O O W W O O Mo O", "tags": "10001001011011011111001100001111101001110010110010011001110010110010011122221221212122121122222112222121121211221221121211111121211221122211111111111111111111111111111111111111", "positions_angstrom": [[0.931, 3.819, 10.704], [0.858, 0.258, 6.694], [0.683, 7.931, 6.346], [0.767, 7.976, 7.976], [7.361, 1.927, 13.136], [5.648, 7.048, 6.6], [1.409, 3.101, 6.759], [4.378, -0.014, 10.924], [6.904, 7.275, 5.548], [5.912, 2.036, 13.902], [0.285, 8.294, 11.898], [8.52, 2.298, 8.221], [6.883, 5.957, 11.411], [2.796, 3.518, 13.118], [2.857, 6.079, 8.066], [4.765, 1.886, 12.76], [1.78, 7.885, 11.394], [5.378, 6.533, 11.405], [8.355, 8.042, 11.156], [2.056, 8.882, 10.144], [10.346, 3.455, 6.501], [1.143, 9.414, 5.812], [0.394, 4.181, 15.462], [9.544, 9.131, 11.27], [4.306, 6.373, 5.944], [8.108, 4.556, 7.0], [7.948, 8.412, 7.633], [8.141, 2.042, 5.748], [9.086, 0.042, 11.961], [7.844, 2.723, 9.63], [9.593, 5.696, 11.364], [2.135, 6.416, 10.719], [5.641, 9.511, 11.077], [8.178, 8.204, 6.012], [7.655, 0.842, 11.949], [1.36, 10.481, 8.217], [1.685, 6.778, 5.818], [2.718, 1.889, 10.79], [6.356, 9.359, 9.632], [2.75, 0.224, 12.958], [8.206, 0.493, 6.302], [6.148, 6.028, 7.749], [10.032, 4.134, 11.403], [6.993, 0.261, 7.397], [3.358, 6.365, 18.91], [3.627, 1.065, 11.877], [1.627, 2.932, 8.346], [8.802, 3.104, 6.825], [9.994, 9.518, 9.764], [5.395, 8.51, 7.33], [6.852, 3.969, 9.251], [8.954, 3.262, 10.64], [4.664, 6.4, 9.964], [9.749, 0.4, 6.816], [2.838, 5.842, 6.472], [2.137, 3.119, 9.899], [8.298, 6.469, 10.798], [5.311, 8.091, 11.742], [6.639, 9.308, 8.065], [1.596, 1.596, 6.126], [10.457, 4.845, 14.063], [2.412, 4.269, 6.186], [6.595, 10.163, 12.192], [7.262, 1.478, 10.48], [9.667, 7.594, 5.823], [8.064, 9.692, 5.307], [3.209, 5.811, 9.613], [0.899, 9.18, 9.067], [7.376, 5.182, 8.317], [8.323, 6.137, 9.207], [10.03, 3.741, 12.964], [3.316, 4.222, 9.861], [4.823, 6.359, 23.671], [4.493, 8.109, 25.482], [3.344, 9.859, 25.056], [7.301, 4.609, 25.436], [8.761, 0.81, 21.195], [9.746, 8.112, 25.479], [7.344, 9.863, 23.476], [8.242, 9.39, 19.282], [0.68, 1.109, 23.95], [9.027, 5.257, 21.354], [5.937, 4.608, 23.958], [6.063, 7.821, 17.941], [3.347, 2.859, 25.054], [2.049, 4.615, 25.432], [6.759, 1.477, 18.504], [7.35, 6.353, 23.474], [5.3, 2.93, 20.116], [7.36, 9.653, 21.313], [4.82, 2.859, 23.663], [4.819, 9.862, 23.672], [10.071, 6.363, 23.666], [2.048, 1.109, 25.422], [9.745, 4.615, 25.482], [2.153, 9.765, 21.286], [6.336, 4.638, 21.864], [8.6, 6.36, 25.059], [5.935, 1.112, 23.961], [9.743, 1.105, 25.478], [8.598, 2.86, 25.064], [3.322, 5.285, 15.089], [2.095, 2.863, 23.47], [2.325, 2.851, 21.431], [3.113, 6.606, 16.784], [7.35, 2.86, 23.478], [3.264, 4.554, 20.841], [10.071, 2.863, 23.674], [3.238, 9.887, 19.506], [8.193, 3.016, 17.999], [10.064, 9.86, 23.661], [7.304, 8.109, 25.428], [4.834, 0.963, 19.613], [2.095, 9.856, 23.469], [2.099, 6.359, 23.47], [4.769, 4.829, 19.333], [7.278, 6.571, 21.355], [4.489, 1.114, 25.482], [4.496, 8.144, 19.351], [3.347, 6.358, 25.057], [5.73, 9.694, 20.021], [6.966, 2.848, 21.342], [2.136, 6.444, 21.289], [9.744, 4.481, 18.359], [0.682, 6.045, 19.826], [8.533, 3.163, 20.122], [0.686, 4.614, 23.955], [0.873, 9.209, 14.556], [2.052, 8.111, 25.426], [0.918, 1.164, 21.839], [1.021, 8.092, 21.825], [8.598, 9.859, 25.058], [7.301, 1.114, 25.437], [9.96, 5.668, 16.51], [6.065, 8.114, 21.927], [4.491, 4.605, 25.477], [0.684, 8.113, 23.951], [5.933, 8.111, 23.958], [0.925, 4.572, 21.841], [6.181, 1.06, 21.787], [5.597, 6.414, 20.082], [3.401, 8.515, 17.568], [8.02, 4.476, 16.372], [3.227, 1.524, 18.264], [5.079, 0.025, 17.574], [1.169, 10.287, 17.456], [0.687, 2.862, 20.071], [1.209, 5.702, 13.307], [7.85, 1.903, 16.357], [10.17, 4.636, 20.215], [7.578, 9.629, 16.68], [6.522, 4.241, 18.186], [9.474, 6.006, 14.576], [6.618, 0.575, 16.736], [8.052, 6.699, 19.36], [2.522, 9.282, 14.224], [3.383, 8.004, 21.13], [2.716, 8.046, 12.679], [6.15, 6.214, 15.55], [9.619, 1.459, 18.502], [6.169, 4.66, 16.217], [3.096, -0.012, 15.632], [4.519, 5.685, 12.491], [3.394, 1.202, 21.197], [2.964, 5.179, 13.384], [8.521, 8.109, 21.558], [1.245, 6.425, 16.886], [3.261, 7.909, 15.147], [0.572, 10.116, 19.951], [4.508, 4.909, 17.21], [10.179, 1.136, 20.148], [7.838, 8.037, 18.19], [5.811, 0.86, 15.047], [5.806, 3.445, 14.803], [2.835, 10.402, 17.468], [8.999, 7.428, 16.965]]}, "run_times": ["melt and quench of 2 cells with the learned potential PET-MAD, 64 runs (176 atoms): 2,081 to 5,469 s each on 4 vCPUs (AMD EPYC, Intel Xeon).", "r²SCAN relaxation, 127 runs (176 atoms): 154 to 815 s each on 16 vCPUs (AMD EPYC, Intel Xeon).", "HSE06 single point, 4 runs (176 atoms): 682 to 804 s each on 16 vCPUs (AMD EPYC, Intel Xeon)."]}